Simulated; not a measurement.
{"formula": "MgBeS2", "space_group": "I-42d", "property": "point defect", "of": {"defect": "Al on Be's site"}, "method": {"name": "DD-RSH-CAM supercell at one k-point, with the atoms held where r²SCAN left them after a search in PBEsol, and corrected for its size", "program": "VASP 6.6.1, with our DFT code for the band gap and the permittivities, and pydefect 0.10.1 for the correction", "known_error": "Seventeen donors' levels were 0.19 eV from measured ones on average, but the six deeper than 0.1 eV were 0.4 off and the worst 1.7."}, "notes": ["Charges from +1 to −1 were calculated, in a supercell of 48 atoms whose images lie 9.9 Å apart. There, at one mean-value k-point, away from Γ, VASP relaxed eleven defect structures with PBEsol, and then, with r²SCAN, the best at each charge that the defect held. A relaxation stops, often at its first step in the second functional, once it is predicted to gain under 4 meV more in the first or 8 meV in the second, and that gain is counted. One that runs out of steps may have up to 50 meV left. The size correction (after Kumagai and Oba) uses a static permittivity of 7.1 to 7.4 by axis.", "Only the nearest neighbours are listed, so longer bonds may be left out.", "The remaining notes are on the crystal's structure and ground state.", "The gap in r²SCAN is typically 20 to 30% too narrow, by our tests."], "structure": {"cell": {"a": 5.361, "c": 10.105}, "sites": [["Mg", "4a", 0, 0, 0], ["Be", "4b", 0, 0, 0.5], ["S", "8d", 0.2986, 0.25, 0.125]], "relaxed_in": "r²SCAN", "starting_structure": "a calculated one from the Alexandria database"}, "values": {"host_band_gap_eV": 5.0, "stable_charges": [1, -1], "further_charges_may_be_stable": true, "transition_levels": [{"charges": "+1/-1", "above_valence_band_eV": 4.63, "below_conduction_band_eV": 0.37}]}, "ground_state": {"method": "r²SCAN", "program": "our DFT code", "energy_above_hull_meV_per_atom": 63, "magnetic_order": "none"}, "notes_on_the_results": {"notes": ["VASP then ran DD-RSH-CAM on three of the defect's structures and on the perfect cell, with the atoms held. Those are the states that were stable in r²SCAN or might become so, and the hybrid hasn't tested any other charge. The valence-band top is the perfect cell's highest level, moved by r²SCAN's step from its k-point to the true top, and the gap of 5.0 eV is DD-RSH-CAM's by our DFT code. DD-RSH-CAM's share of exact exchange falls from 100% at short range to 23% at long range, which is the inverse of the crystal's electronic permittivity, and is half way between at 0.4 Å.", "As the Fermi level rises through the gap, the defect's charge goes from +1 to −1. (+1/−1) lies 4.63 eV above the valence-band top and 0.37 eV below the conduction-band bottom. It takes more than one electron at once, but there the charge 0 lies 0.06 eV higher, so near that a negative U isn't shown.", "Counting from the valence-band top, the study from r²SCAN's energies, in HSE06's gap of 4.2 eV, has (+1/0) shallow, about 0.11 eV from the conduction-band bottom by a hydrogen-like model.", "At a charge of +1, it has 4 S at 2.23 Å, where Be had 4 S at 2.13 Å. At a charge of −1, it has 3 S at 2.32 Å and 2 Mg at 2.76 Å, where Be had 4 S at 2.13 Å (of which 1 S is now 3.01 Å away), and lies 0.9 Å off the site."]}, "run_times": {"this_property": ["Our DFT code, r²SCAN DFPT permittivity and Born charges with their ground state (8 atoms, 75 k-points, further k-points of its own for the field's response): 11 s on 4 vCPUs (AMD EPYC).", "Our DFT code, RPA@r²SCAN dielectric matrix at one q-point with its ground state (8 atoms, 4 k-points, 1,303 empty bands, 150 eV screening cutoff): 19 s on 16 vCPUs (AMD EPYC).", "Our DFT code, DD-RSH-CAM single point (8 atoms, 32 k-points): 15 s on 16 vCPUs (AMD EPYC).", "Our DFT code, r²SCAN single point (8 atoms, 75 k-points): 3 s on 4 vCPUs (Intel Xeon 6975P-C).", "Our DFT code, HSE06 single point (8 atoms, 32 k-points): 5 s on 16 vCPUs (AMD EPYC).", "Our DFT code, r²SCAN single point with band energies (8 atoms, 147 k-points, bands at 4 k-points): 3 s on 4 vCPUs (Intel Xeon 6975P-C).", "Our DFT code, r²SCAN DFPT Γ-point phonons, permittivity and Born charges with their ground state (8 atoms, 75 k-points, further k-points of its own for the field's response): 24 s on 4 vCPUs (AMD EPYC).", "pydefect, finite-size charge corrections, 13 runs: 2 to 3 s each on 4 vCPUs, summing to 29 s.", "Its runs, timed or not, include those on the perfect crystal, and the semilocal search for the defect's structures."]}}